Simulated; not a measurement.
{"formula": "In2P2S6", "space_group": "Pc", "property": "band gap", "method": {"name": "HSE06, without phonons or spin–orbit coupling, but for the values that name the coupling", "program": "dft", "known_error": "In our tests on 150 semiconductors to which it gave 1 to 4 eV, HSE06 missed the measured gap by 0.3 eV on average, and was up to about 1 eV too narrow in ionic ones."}, "notes": ["HSE06's band edges were sought on its k-mesh, at points where the ground state's bands lie at or near their edges, and where its own levels pointed to a narrower gap. So a place that symmetry doesn't fix is usually taken from those bands, and is only rough.", "Coordinates of k are in the reciprocal axes of the conventional cell."], "structure": {"cell": {"a": 6.404, "b": 7.716, "c": 11.574, "beta": 123.32}, "sites": [["In", "2a", 0, 0.0576, 0], ["In", "2a", 0.4236, 0.4193, 0.5486], ["P", "2a", 0.1003, 0.3135, 0.7434], ["P", "2a", 0.3505, 0.0818, 0.844], ["S", "2a", 0.1384, 0.1018, 0.3597], ["S", "2a", 0.2904, 0.525, 0.7611], ["S", "2a", 0.4508, 0.0169, 0.2182], ["S", "2a", 0.6453, 0.1847, 0.0209], ["S", "2a", 0.857, 0.2467, 0.5403], ["S", "2a", 0.9518, 0.3423, 0.8627]], "relaxed_in": "r²SCAN+rVV10", "starting_structure": "a calculated one from the Alexandria database"}, "values": {"band_gap_eV": 1.26, "gap_type": "indirect", "valence_top_at": "zone-boundary point k = (0, 0.5, 0)", "conduction_bottom_at": "near k = (0.39, 0.5, −0.76)", "least_direct_gap_eV": 1.43, "least_direct_gap_at": "zone-boundary point k = (0, 0.5, 0)", "band_gap_with_spin_orbit_eV": 1.26}, "ground_state": {"method": "r²SCAN+rVV10", "program": "dft", "energy_above_hull_meV_per_atom": 135, "band_gap_eV": 0.85, "magnetic_order": "none"}, "notes_on_the_results": {"notes": ["Spin–orbit coupling doesn't change the gap in r²SCAN on this structure, and so is taken not to change HSE06's."]}, "run_times": {"this_property": ["HSE06 single point with band energies (20 atoms, 36 k-points, bands at 6 k-points): 36 s on 32 vCPUs (AMD EPYC).", "r²SCAN single point (20 atoms, 24 k-points): 13 s on 4 vCPUs (AMD EPYC).", "r²SCAN single point (20 atoms, 80 k-points): 11 s on 16 vCPUs (AMD EPYC).", "r²SCAN single point with band energies, 2 runs (20 atoms, 54 k-points): 16 s (bands at 31 k-points) and 31 s (bands at 114 k-points) on 16 vCPUs (AMD EPYC).", "r²SCAN+SOC single point with band energies (20 atoms, 36 k-points, with a search for the band edges over many further k-points): 1.9 min on 16 vCPUs (AMD EPYC).", "Together these used 66 vCPU-minutes.", "Of these, the runs added for a study of the band edges with spin–orbit coupling (methods run: r²SCAN, r²SCAN+SOC) used 47 vCPU-minutes.", "A calculation may also rest on runs that weren't added for it."]}}